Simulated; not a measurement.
{"formula": "AgHg2GaS4", "space_group": "I-42m", "property": "point defect", "of": {"defect": "Ga on Hg's site"}, "method": {"name": "r²SCAN supercell at one k-point, searched from several starting structures in PBEsol, corrected for its size, and set against HSE06's band edges", "program": "VASP 6.6.1, with our DFT code for the band edges and the permittivity, and pydefect 0.10.1 for the correction", "known_error": "This sort of defect wasn't checked systematically, but donors' levels deeper than 0.1 eV were 0.4 eV from measured ones on average, and anion vacancies' 0.6 eV; formation energies were 0.5 eV off for Schottky and Frenkel pairs, nearly all in halides, and a like calculation of neutral oxygen vacancies was 0.8 eV off."}, "notes": ["Charges from +1 to −1 were calculated, in a supercell of 48 atoms whose images lie 10.8 Å apart. There, at one mean-value k-point, away from Γ, VASP relaxed nine defect structures with PBEsol, and then, with r²SCAN, the best at each charge that the defect held. A relaxation stops, often at its first step in the second functional, once it is predicted to gain under 4 meV more in the first or 8 meV in the second, and that gain is counted. One that runs out of steps may have up to 50 meV left. The size correction (after Kumagai and Oba) uses a static permittivity of 13.5 to 19.1 by axis, from our DFT code's perturbation theory with r²SCAN. That functional gives this crystal a direct gap of only 0.53 eV, so the permittivity is a rough one, from a coarse k-mesh that avoids the points of high symmetry.", "Only the nearest neighbours are listed, so longer bonds may be left out.", "The remaining notes are on the crystal's structure and ground state.", "r²SCAN puts Cu's and Ag's filled d levels too high, so such a compound's gap is typically 0.6 to 1.1 eV too narrow, and can close."], "caution": "Some of these results are doubtful; see the notes after them.", "structure": {"cell": {"a": 5.841, "c": 11.124}, "sites": [["Ag", "2a", 0, 0, 0], ["Hg", "4d", 0, 0.5, 0.25], ["Ga", "2b", 0, 0, 0.5], ["S", "8i", 0.2304, 0.2304, 0.3856]], "relaxed_in": "r²SCAN", "starting_structure": "a calculated one, made by putting other elements into a structure from the Materials Project or the Crystallography Open Database and relaxing it with the learned potential PET-OMat"}, "values": {"host_band_gap_eV": 1.19, "stable_charges": [1, 0], "transition_levels": [{"charges": "+1/0", "above_valence_band_eV": 1.18, "below_conduction_band_eV": 0.01, "kind": "shallow donor"}], "formation_energy_with_fermi_level_at_valence_band_top_eV": {"+1": -0.91, "0": 0.27}, "formation_energy_with_fermi_level_in_mid_gap_eV": -0.32, "growth_for_these_energies": {"favours_the_defect": "most", "chemical_potentials_from_elements_at_0_K_eV": {"Ga": -1.41, "Hg": 0.0}, "in_equilibrium_with": ["the phases into which the crystal would decompose, in its place", "elemental Hg", "solid HgS from the Materials Project", "solid HgGa₂S₄ from the Materials Project"]}, "opposite_growth": {"chemical_potentials_from_elements_at_0_K_eV": {"Ga": -2.29, "Hg": -0.45}, "in_equilibrium_with": ["the phases into which the crystal would decompose, in its place", "solid HgS from the Materials Project", "solid AgGaS₂ from the Materials Project", "solid AgS₂ (structure by analogy)", "solid Ag₂HgS₂ from Alexandria"], "adds_to_formation_energy_eV": 0.43}}, "ground_state": {"method": "r²SCAN", "program": "our DFT code", "energy_above_hull_meV_per_atom": 18, "magnetic_order": "none"}, "notes_on_the_results": {"notes": ["Aligned by the mean electrostatic potential, HSE06's valence-band top lies 0.43 eV below r²SCAN's, and its conduction-band bottom 0.24 eV above r²SCAN's, whose gap is 0.52 eV with the supercell's settings. These values leave out spin–orbit coupling, which hardly changes the ground state's gap. Unless it is said below, a deep level stays put while those edges move, so its depth changes by that edge's shift.", "The level (+1/0) is shallow: no deeper state of its electron was found by a search that began in PBEsol, and a hydrogen-like model with a calculated band mass of 0.11 free-electron masses binds it by under 0.01 eV.", "At a charge of +1, it has 4 S at 2.32 Å, where Hg had 4 S at 2.56 Å.", "These energies put the crystal 18 meV per atom above its competing phases of other formulas, which is within the functional's error, so it is taken as level with them, which narrows the chemical potentials' range or fixes them.", "At a charge of −1 the extra electrons spread widely from each of the search's usual starting structures that settled in PBEsol, whose conduction band lies too low. So three distorted starting structures were relaxed again at a k-point where that band lies 0.64 eV higher. The lowest structure that kept those electrons localised was relaxed in r²SCAN at the usual k-point, and kept them there too.", "With the Fermi level at the valence-band top, the formation energy is 3.44 eV at a charge of −1. By these runs that charge is never stable, and in a larger cell the defect may not keep it.", "With the Fermi level less than 0.91 eV above the valence-band top its energy is below zero, so it would form until it had pushed the Fermi level back."]}, "run_times": {"this_property": ["Our DFT code, HSE06 single point with band energies (8 atoms, 75 k-points, bands at 1 k-point): 32 s on 16 vCPUs (AMD EPYC).", "Our DFT code, r²SCAN single point with band energies (8 atoms, 5×5×5 k-mesh, bands at 4 k-points): 8 s on 4 vCPUs (AMD EPYC).", "Our DFT code, r²SCAN DFPT permittivity and Born charges with their ground state (8 atoms, 75 k-points): 8.0 min on 4 vCPUs (AMD EPYC).", "Our DFT code, r²SCAN DFPT Γ-point phonons with their ground state (8 atoms, 75 k-points): 7.8 min on 16 vCPUs (AMD EPYC).", "pydefect, finite-size charge corrections, 9 runs: 2 s each on 4 vCPUs (Intel Xeon), summing to 18 s.", "Its runs, timed or not, include those on the perfect crystal, and any on an element, but not those behind its hull of competing phases."]}}